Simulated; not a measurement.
{"formula": "Ba2Sc2O5", "space_group": "Pnma", "property": "electric field gradients and quadrupole couplings", "method": {"name": "r²SCAN", "program": "dft", "known_error": "In our tests on 74 crystals, 83 quadrupole couplings of various elements lay typically 10% from the measured ones, and within 25% four times in five, though small ones can be far off."}, "notes": ["The gradients are for atoms at rest. Vzz is the tensor's principal value of largest size. A coupling is the size of eQVzz/h, for the isotope's tabulated quadrupole moment Q (Stone, IAEA, INDC(NDS)-0833, 2021). A site's number counts its element's sites in the structure's order.", "The remaining notes are on the crystal's structure and ground state.", "The gap in r²SCAN is typically 20 to 30% too narrow, by our tests."], "caution": "The crystal's structure or ground state is in some doubt; see the notes after the results.", "values": {"sites": {"Ba": {"Vzz_1e21_V_per_m2": 8.5, "asymmetry": 0.48, "isotope": "137Ba", "quadrupole_coupling_size_MHz": 48.5, "highest_NQR_line_MHz": 25.2}, "Sc1": {"Vzz_1e21_V_per_m2": 4.64, "asymmetry": 0.23, "Vzz_axis": "along b (towards a neighbouring O)", "isotope": "45Sc", "quadrupole_coupling_size_MHz": 24.7, "highest_NQR_line_MHz": 5.26}, "Sc2": {"Vzz_1e21_V_per_m2": -7.03, "asymmetry": 0.5, "Vzz_axis": "along b", "isotope": "45Sc", "quadrupole_coupling_size_MHz": 37.4, "highest_NQR_line_MHz": 7.81}, "O1": {"Vzz_1e21_V_per_m2": 1.96, "asymmetry": 0.71, "isotope": "17O", "quadrupole_coupling_size_MHz": 1.21, "highest_NQR_line_MHz": 0.337}, "O2": {"Vzz_1e21_V_per_m2": -2.47, "asymmetry": 0.68, "isotope": "17O", "quadrupole_coupling_size_MHz": 1.53, "highest_NQR_line_MHz": 0.427}, "O3": {"Vzz_1e21_V_per_m2": 0.62, "asymmetry": 0.67, "isotope": "17O", "quadrupole_coupling_size_MHz": 0.385, "highest_NQR_line_MHz": 0.108}}}, "structure": {"cell": {"a": 5.934, "b": 16.324, "c": 6.063}, "sites": [["Ba", "8d", 0.0025, 0.109, 0.4863], ["Sc", "4a", 0, 0, 0], ["Sc", "4c", 0.0307, 0.25, 0.9324], ["O", "4c", 0.3506, 0.25, 0.8426], ["O", "8d", 0.0094, 0.6372, 0.9509], ["O", "8d", 0.2481, 0.0076, 0.7478]], "relaxed_in": "r²SCAN", "starting_structure": "a calculated one from the Alexandria database"}, "ground_state": {"method": "r²SCAN", "program": "dft", "energy_above_hull_meV_per_atom": 33, "magnetic_order": "none"}, "notes_on_the_results": {"notes": ["The remaining notes are on the crystal's structure and ground state.", "Another structure of this formula, one from the Materials Project in space group Pbam, lies 15 meV per atom below the crystal."]}, "run_times": {"this_property": ["r²SCAN single point with electric field gradients (36 atoms, 72 k-points): 15 s on 16 vCPUs (AMD EPYC)."]}}